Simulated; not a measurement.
{"series": "Ions by the loss of CO from MCpMe(CO), in the gas", "what_changes": "the central atom, M", "about": "These values are gathered from the members' own records, and the series may have further members that aren't given here. A pair of members is compared in the methods that have both. The methods disagree on it if two put it in opposite orders, each by more than any stated margin, and it's otherwise too close to tell if one is within that margin. Signs are counted likewise. A percentage is null where the mean size is within the margin. Agreement between methods doesn't show that they're right.", "quantities": [{"quantity": "the threshold at 0 K of dissociative ionisation, in eV", "methods_and_checks": ["A threshold is the least energy that an electron has to bring for the parts at rest, with no barrier or resonance calculated, and a negative one means that the step gives out energy. Single points in PySCF, in a triple-zeta basis with diffuse functions (quadruple zeta for CCSD(T)), on ωB97X-D3(BJ) structures, with a shared spin–orbit shift and, unless the value is vertical, zero-point energy. A member may never have been made. Each ion has the lowest form that any start reached. Other isomers weren't searched for, and may lie lower. The check that follows covers only the members that are marked as within it. On 16 measured thresholds of dissociative ionisation (of halomethanes, three hydrides and three carbonyls), ωB97M-V is off by a mean of 0.25 eV (2.1%), which passes the limit of 3% that was set beforehand, as do its trends."], "members": [{"member": "e⁻ + MoCpMe(CO) → MoCpMe⁺ + CO + 2 e⁻", "note": "The methods disagree on the spin of MoCpMe(CO): the singlet is lower in B2GP-PLYP-D3(BJ), by up to 0.05 eV. The relaxed MoCpMe(CO) is taken as the triplet in every method.", "ωB97M-V": 7.63, "PBE0-D3(BJ)": 7.81, "r²SCAN-D4": 8.0, "B2GP-PLYP-D3(BJ)": 7.85, "CCSD(T)": 7.77}, {"member": "e⁻ + RuCpMe(CO) → RuCpMe⁺ + CO + 2 e⁻", "ωB97M-V": 8.66, "PBE0-D3(BJ)": 8.9, "r²SCAN-D4": 9.04, "B2GP-PLYP-D3(BJ)": 9.06}], "agreement": {"margin": 0.05, "all methods": {"on_each_member's_sign": {"agree": 2, "disagree": 0}, "on_each_pair's_order": {"agree": 1, "disagree": 0}}, "PBE0-D3(BJ) against ωB97M-V": {"on_each_member's_sign": {"agree": 2, "disagree": 0}, "on_each_pair's_order": {"agree": 1, "disagree": 0}, "mean_difference": 0.21, "mean_absolute_difference_as_percent_of_the_mean_size": 2.6, "mean_absolute_difference_in_changes_between_members_as_percent_of_their_mean_size": 5.8}, "r²SCAN-D4 against ωB97M-V": {"on_each_member's_sign": {"agree": 2, "disagree": 0}, "on_each_pair's_order": {"agree": 1, "disagree": 0}, "mean_difference": 0.375, "mean_absolute_difference_as_percent_of_the_mean_size": 4.6, "mean_absolute_difference_in_changes_between_members_as_percent_of_their_mean_size": 1.0}, "B2GP-PLYP-D3(BJ) against ωB97M-V": {"on_each_member's_sign": {"agree": 2, "disagree": 0}, "on_each_pair's_order": {"agree": 1, "disagree": 0}, "mean_difference": 0.31, "mean_absolute_difference_as_percent_of_the_mean_size": 3.8, "mean_absolute_difference_in_changes_between_members_as_percent_of_their_mean_size": 17.5}}}, {"quantity": "the threshold at 0 K of dissociative attachment, with the electron on what remains, in eV", "methods_and_checks": ["A threshold is the least energy that an electron has to bring for the parts at rest, with no barrier or resonance calculated, and a negative one means that the step gives out energy. Single points in PySCF, in a triple-zeta basis with diffuse functions (quadruple zeta for CCSD(T)), on ωB97X-D3(BJ) structures, with a shared spin–orbit shift and, unless the value is vertical, zero-point energy. A member may never have been made. Each ion has the lowest form that any start reached. Other isomers weren't searched for, and may lie lower. Thresholds of attachment aren't checked against measurements."], "members": [{"member": "e⁻ + MoCpMe(CO) → MoCpMe⁻ + CO", "note": "The methods disagree on the spin of MoCpMe(CO): the singlet is lower in B2GP-PLYP-D3(BJ), by up to 0.05 eV. The relaxed MoCpMe(CO) is taken as the triplet in every method. "}, {"member": "e⁻ + RuCpMe(CO) → RuCpMe⁻ + CO", "note": "ωB97M-V lies 0.35 eV outside the other functionals' range for this value, so the main value is unsure. In smaller compounds of transition metals where it did so, CCSD(T) usually lay towards the others. The quartet of RuCpMe⁻ lies too close to its doublet to be sure of its spin. Its own record has more doubts.", "ωB97M-V": 1.37, "PBE0-D3(BJ)": 1.72, "r²SCAN-D4": 1.91, "B2GP-PLYP-D3(BJ)": 1.81}]}]}